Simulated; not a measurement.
{"formula": "La4Pd5Au2", "space_group": "P2/m", "property": "plasma frequency and Fermi velocity", "method": {"name": "r²SCAN", "program": "The DFT code and BoltzTraP2 26.3.1", "known_error": "In our tests on 28 metals, its plasma frequencies missed the measured ones by 13% in the median and were mostly too high, most of all in the magnets Fe and FeSn, at 1.7 and 2.6 times the measured."}, "notes": ["BoltzTraP2 interpolated the bands from 1650 irreducible k-points. The sums over the Fermi surface are at 300 K, without spin–orbit coupling. The plasma frequency is Drude's, unscreened. All electrons are taken to have one mean free path λ, which isn't calculated. Correlations that make electrons heavier are left out."], "values": {"plasma_frequency_eV": 2.79, "rms_fermi_velocity_1e5_m_per_s": 4.25, "resistivity_times_mean_free_path_1e-16_ohm_m2": 28.8, "lowest_plasma_frequency_eV": 2.38, "highest_plasma_frequency_eV": 3.09, "resistivity_times_mean_free_path_along_best_axis_1e-16_ohm_m2": 25.1, "resistivity_times_mean_free_path_along_worst_axis_1e-16_ohm_m2": 35.9}, "structure": {"cell": {"a": 7.367, "b": 4.057, "c": 8.574, "beta": 91.46}, "sites": [["La", "2m", 0.2437, 0, 0.6207], ["La", "2m", 0.2533, 0, 0.1153], ["Pd", "1b", 0, 0.5, 0], ["Pd", "2n", 0.0245, 0.5, 0.3271], ["Pd", "2n", 0.3506, 0.5, 0.8786], ["Au", "2n", 0.4018, 0.5, 0.3608]], "relaxed_in": "r²SCAN", "starting_structure": "a calculated one from the Alexandria database"}, "ground_state": {"method": "r²SCAN", "program": "dft", "energy_above_hull_meV_per_atom": 6, "magnetic_order": "none"}, "notes_on_the_results": {"notes": ["The plasma frequency is 3.09 eV along b, 2.86 at 10° from the normal to the ab plane and 2.38 at 10° from a, with a root mean square of 2.79. On their own k-mesh, these sums have 0.38 states per eV and atom at the Fermi level.", "The resistivity times λ is 25.1 × 10⁻¹⁶ Ω m² at 10° from the normal to the ab plane, 27.5 along b and 35.9 at 10° from a, with a harmonic mean of 28.8."]}, "run_times": {"this_property": ["r²SCAN single point with band energies, 8 runs (11 atoms, 168 k-points): from 18 s (bands at 91 k-points) to 40 s (bands at 825 k-points) on 16 vCPUs (AMD EPYC), summing to 3.9 min.", "BoltzTraP2, band interpolation and Boltzmann transport, 4 runs (11 atoms, 7 bands): from 3 s (91 irreducible k-points) to 16 s (1,650 irreducible k-points) on 4 vCPUs (Intel Xeon), summing to 30 s.", "Together these used 64 vCPU-minutes."]}}